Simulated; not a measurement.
{"formula": "Y4Rh3Ge", "space_group": "Pmm2", "property": "Bader charges", "method": {"name": "r²SCAN, with Bader's analysis of the density", "program": "our DFT code", "known_error": "In our tests on over 100 crystals, our DFT code's and VASP's mean charges of an element differed by 0.01 e in the median, and by about 0.3 e at most, in perchlorates, where our DFT code's match a calculation with all the electrons."}, "notes": ["A Bader charge is not an oxidation state: in a salt it's usually smaller, and in an alloy it also counts how the atoms share the space.", "Our own script averages the atoms' charges, and gives any maximum of the density on a bond between two like atoms of a non-metal or metalloid to those atoms.", "Electrons between the atoms, as in an electride, count as an atom's unless the density has a maximum there."], "structure": {"cell": {"a": 3.906, "b": 4.166, "c": 10.644}, "sites": [["Y", "1a", 0, 0, 0], ["Y", "1b", 0, 0.5, 0.2899], ["Y", "1c", 0.5, 0, 0.5033], ["Y", "1d", 0.5, 0.5, 0.7789], ["Rh", "1a", 0, 0, 0.73], ["Rh", "1b", 0, 0.5, 0.5602], ["Rh", "1c", 0.5, 0, 0.2177], ["Ge", "1d", 0.5, 0.5, 0.07]], "relaxed_in": "r²SCAN", "starting_structure": "a calculated one from the Alexandria database"}, "values": {"mean_charges_e": {"Y": 1.61, "Rh": -1.68, "Ge": -1.39}, "mean_basin_volumes_Å3": {"Y": 16.0, "Rh": 27.6, "Ge": 26.4}}, "ground_state": {"method": "r²SCAN", "program": "our DFT code", "energy_above_hull_meV_per_atom": 60, "magnetic_order": "none"}, "run_times": {"this_property": ["Our DFT code, r²SCAN single point with Bader charges (8 atoms, 528 k-points): 47 s on 4 vCPUs (AMD EPYC)."]}}